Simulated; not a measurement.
{"formula": "Ag6PaCl12", "space_group": "R-3", "property": "plasma frequency and Fermi velocity", "method": {"name": "r²SCAN+rVV10", "program": "The DFT code and BoltzTraP2 26.3.1", "known_error": "In our tests on 28 metals, its plasma frequencies missed the measured ones by 13% in the median and were mostly too high, most of all in the magnets Fe and FeSn, at 1.7 and 2.6 times the measured."}, "notes": ["BoltzTraP2 interpolated the bands from 222 irreducible k-points. The sums over the Fermi surface are at 300 K, without spin–orbit coupling. The plasma frequency is Drude's, unscreened. All electrons are taken to have one mean free path λ, which isn't calculated. Correlations that make electrons heavier are left out.", "In reality an actinide's 5f bands are much changed by spin–orbit coupling and by correlation, which are left out, so these figures are only a rough guide wherever those bands reach the Fermi level.", "The remaining notes are on the crystal's structure and ground state.", "Few compounds of Pa have been made, so a missing competing phase is likelier than usual."], "caution": "The crystal's structure or ground state is in some doubt; see the notes after the results.", "values": {"plasma_frequency_eV": 0.97, "rms_fermi_velocity_1e5_m_per_s": 1.29, "resistivity_times_mean_free_path_1e-16_ohm_m2": 75.3, "lowest_plasma_frequency_eV": 0.24, "highest_plasma_frequency_eV": 1.18, "resistivity_times_mean_free_path_along_best_axis_1e-16_ohm_m2": 52.0, "resistivity_times_mean_free_path_along_worst_axis_1e-16_ohm_m2": 703}, "structure": {"cell": {"a": 11.664, "c": 11.797}, "sites": [["Ag", "18f", 0.0042, 0.2429, 0.6195], ["Pa", "3a", 0, 0, 0], ["Cl", "18f", -0.0007, 0.2017, 0.3827], ["Cl", "18f", 0.016, 0.1837, 0.872]], "relaxed_in": "r²SCAN+rVV10", "starting_structure": "a calculated one from the Alexandria database"}, "ground_state": {"method": "r²SCAN+rVV10", "program": "dft", "energy_above_hull_meV_per_atom": 38, "magnetic_order": "none"}, "notes_on_the_results": {"notes": ["The plasma frequency is 1.18 eV in the ab plane and 0.24 along c, with a root mean square of 0.97. On their own k-mesh, these sums have 0.54 states per eV and atom at the Fermi level.", "The resistivity times λ is 52.0 × 10⁻¹⁶ Ω m² in the ab plane and 703 along c, with a harmonic mean of 75.3.", "The remaining notes are on the crystal's structure and ground state.", "The crystal's strongest bonds, judged by their lengths, formed layers before its relaxation, and now form a three-dimensional network.", "The ground state's Fermi level lies about 0.2 eV below a gap of about 0.9 eV, with 1 hole between them for every 19 atoms.", "By the formula's charges, there are holes on its Ag or its anions, which r²SCAN+rVV10 may spread too far. So the real crystal may have moments or a gap, as most other salts with such holes do in our calculations."]}, "run_times": {"this_property": ["r²SCAN+rVV10 single point with band energies, 5 runs (19 atoms, 5×5×5 k-mesh): from 22 s (bands at 96 k-points) to 49 s (bands at 222 k-points) on 16 vCPUs (Intel Xeon), summing to 3.1 min.", "BoltzTraP2, band interpolation and Boltzmann transport, 3 runs (19 atoms, 5 bands): from 3 s (32 irreducible k-points) to 3 s (222 irreducible k-points) on 4 vCPUs (AMD EPYC), summing to 9 s.", "Together these used 50 vCPU-minutes."]}}